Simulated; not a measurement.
{"formula": "Ra2H2S", "space_group": "P-3m1", "property": "refractive index and optical absorption", "method": {"name": "r²SCAN+rVV10 by independent particles, moved to HSE06's gap, without excitons, local fields, phonons or spin–orbit coupling", "program": "dft", "known_error": "In our tests on 54 crystals with direct gaps over 1.2 eV, it missed the refractive index measured below the gap by 3% on average, while Abbe numbers were about a quarter too high, and absorption near the edge was often only half the measured."}, "notes": ["The onsets share the error of HSE06's gap. In our tests on 150 semiconductors to which it gave 1 to 4 eV, HSE06 missed the measured gap by 0.3 eV on average, and was up to about 1 eV too narrow in ionic ones.", "The remaining notes are on the crystal's structure and ground state.", "Nearly all the compounds of Ra from which the hull is built are copies of like elements' compounds, so a missing competing phase is likelier than usual.", "The gap in r²SCAN+rVV10 is typically 20 to 30% too narrow, by our tests."], "caution": "Some of these results are doubtful; see the notes after them.", "values": {"refractive_index_at_long_wavelengths": 1.96, "electronic_permittivity": 3.82, "refractive_index_at_589_nm": 2.03, "refractive_index_at_589_nm_by_polarisation": {"across c": 2.02, "along c": 2.04}, "birefringence_at_long_wavelengths": 0.017, "birefringence_at_589_nm": 0.024, "abbe_number": 17, "onset_of_direct_absorption_at_1_per_μm_eV": 3.36, "onset_above_band_gap_eV": 0.06, "onset_of_direct_absorption_at_10_per_μm_eV": 3.94, "direct_absorption_at_589_nm_per_μm": 0, "efficiency_of_an_ideal_solar_cell_0.5_μm_thick_by_direct_absorption_percent": 1.9}, "structure": {"cell": {"a": 4.632, "c": 7.55}, "sites": [["Ra", "2d", "1/3", "2/3", 0.2505], ["H", "2d", "1/3", "2/3", 0.622], ["S", "1a", 0, 0, 0]], "relaxed_in": "r²SCAN+rVV10", "starting_structure": "a guess, made by putting other elements into another crystal's structure, with its cell estimated from like compounds, by learned potentials and a fit to DFT's volumes"}, "ground_state": {"method": "r²SCAN+rVV10", "program": "dft", "energy_above_hull_meV_per_atom": 28, "magnetic_order": "none"}, "notes_on_the_results": {"notes": ["Every transition is moved up by 0.76 eV, which makes the least direct gap 3.35 eV, as in HSE06. The band gap in HSE06 is 3.30 eV, and without phonons nothing is absorbed between the two.", "The transition across r²SCAN+rVV10's least direct gap, at M, is weak: its Kane energy 2|p|²/m is 0.95 eV, as a mean over polarisations (0.71 across c and 1.4 along c). No transition at that point up to 3.0 eV higher has a mean Kane energy of 1 eV.", "The polarisations' onsets lie close together: their spread, from where one reaches 1 per μm to where all do, is 0.02 eV.", "Up to 10 eV, the mean ε₂, smoothed by 0.1 eV, has peaks of 5.4 at 7.0 eV and 4.6 at 8.8 eV.", "Spin–orbit coupling, which is left out, narrows the least direct gap by 0.09 eV, and may move the onsets by as much."]}, "run_times": {"this_property": ["HSE06 single point with band energies (5 atoms, 75 k-points, bands at 7 k-points): 21 s on 16 vCPUs (Intel Xeon).", "r²SCAN+rVV10 single point with independent-particle optics, 2 runs (5 atoms, 144 k-points): 21 s (1 k-point for the optics, 22 empty bands) and 5.0 min (36 empty bands, k·p interpolation between the k-points) on 4 vCPUs (Intel Xeon).", "Together these used 27 vCPU-minutes."]}}